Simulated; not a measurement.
{"material": "amorphous B₂O₃ on monolayer WS₂", "family": "amorphous insulators on monolayer channels", "design": {"channel": "WS2", "host": "B", "guest": null, "share": 0.4, "nitrogen": 0}, "what": "one periodic stack of amorphous B₂O₃ and monolayer WS₂, with two interfaces", "formula": "W12B58H8O91S24", "method": "A stack is periodic, with one perfect trigonal prismatic sheet of 12 formula units between the two faces of a film of the insulator. The film was melted and quenched alone by the learned potential PET-MAD, with every mass set to 25 u, and four hydrogens on each face, which extra anions balance (two H₂O in an oxide). Restraints kept it within 21 Å, the anions apart, and each hydrogen on an anion near its face. That potential, with D3's dispersion, laid the sheet on the film and set the stack's height. Then r²SCAN+rVV10 relaxed its atoms for up to about eight steps at Γ, and r²SCAN at one other k-point lined up the sheet and the film's middle by the potentials at their atoms. The insulator's edges are medians over 6 cells of the glass alone, which PET-MAD quenched and r²SCAN relaxed. They are from PBE0 with 1/ε∞ of exact exchange, in one snapshot of PET-MAD's zero-point and 300 K vibrations. The sheet is cut from the 2H crystal, as r²SCAN+rVV10 relaxes that. Its edges are the free sheet's in HSE06, each moved as spin–orbit coupling moves r²SCAN's. The code is our DFT code, but for the crystal, the spin–orbit shifts and the glass's ε∞, which are VASP's. VASP is version 6.6.1, in our patched build r9 for the channel, and its unpatched build for the permittivity. Stacks and cells of the glass are tested by their structures, with limits of our own, and those that fail are left out of the means. A stack fails if its film flew apart in the melt, if its film is polarised, if it holds a molecule of N₂, or if it partly crystallised. A cell of the glass fails for either of the last two reasons, and also counts as partly crystallised if neighbouring cations' bond-order vectors q₆ overlap by over 0.5 on average. One with a bond between two anions is also run in r²SCAN on 2×2×2 k-points, and fails unless it has a gap of at least 0.5 eV there. Any that fail several tests are counted under only one. The method's own check against measurements was made without these tests. A film counts as polarised if its ions' formal charges, such as −2 for O, add up to a dipole of over 15 e Å, or if its potential varies by over 1 eV with depth. That potential is r²SCAN's at the atoms, less the bulk glass's, averaged over each of six layers 3 Å deep, and without the part that the two surfaces share in the median of this design's films. In 2 of the 6 cells of the glass that count, the relaxation stopped with a force of over 0.1 eV/Å left. The largest is 0.24 eV/Å. In 1 of the 6 cells of the glass that count, the conduction edge passes over a different number of empty levels in the snapshot than at rest, so its shift with the vibrations is partly a change of level.", "check_against_measurements": {"summary": "This method failed its check, against 20 barriers for holes by photoemission on MoS₂ and WS₂ of one or more layers. A change of insulator was 1.31 eV off (root mean square), where 0.5 was allowed and predicting no change gives 1.28. The values were 1.0 eV off, and the worst, one each of TiO₂ and ZnO, 2.5 eV. Three changes of channel on silica were 0.95 eV off, against 0.57. Six conduction edges by internal photoemission were from 0.4 eV too low to 1.4 eV too high. These figures are from before hydrogen was tethered to the anions in the melt. The channel's gap, which the barrier for electrons subtracts, is unchecked, as are the density, the permittivity and the bonds.", "properties": {}}, "caveats": ["A stack has a gap if r²SCAN gives it over 0.3 eV at its one k-point. The others are averaged in, and the mean is unsound if they are the majority.", "By our own rule, a cell is partly crystallised if its cations' strongest Bragg peak is over half a perfect crystal's. Glassy ones have 0.15 to 0.4 of it, and some lie between.", "The hybrid's gaps of these glasses can miss those of real films by about 2 eV either way. Silica's is 9.9 eV against a measured 8.9 (Afanas'ev and Stesmans, 2000).", "The quick quench leaves defects in some films, such as molecules of water, or silicon with under four anions."], "caution": "Some of these results are doubtful; see the notes after them.", "this_stack": {"electron_barrier_ev": 3.627, "hole_barrier_ev": 4.666, "r2scan_gap_at_one_k_point_ev": 2.466}, "mean_of_all_stacks": {"electron_barrier_ev": 3.292, "hole_barrier_ev": 5.002, "percent_with_a_gap": 100.0}, "stacks_in_the_mean": "9 of 16", "partly_crystallised": false, "strongest_bragg_peak_of_the_cations": 0.114, "closest_pair_across_without_hydrogen": {"atoms": "S–O", "angstrom": 3.07}, "hydrogens_on_no_anion": 0, "oxygens_with_two_or_more_hydrogens": 2, "quench_ps": 14.7, "structure_from_learned_potential": {"lattice_angstrom": [[10.97, 0.0, 0.0], [-5.485, 9.5, 0.0], [0.0, 0.0, 28.788]], "sites_fractional": [["W", 0.153, 0.6579, 0.0571], ["S", 0.8198, 0.3251, 0.0028], ["S", 0.8189, 0.3241, 0.1112], ["W", 0.3201, 0.991, 0.0572], ["S", 0.9862, 0.6577, 0.0029], ["S", 0.9862, 0.6576, 0.1116], ["W", 0.1523, 0.1573, 0.0577], ["S", 0.8205, 0.8245, 0.0026], ["S", 0.8192, 0.8245, 0.1113], ["W", 0.3195, 0.4915, 0.0575], ["S", 0.9875, 0.1581, 0.0029], ["S", 0.9854, 0.1578, 0.1115], ["W", 0.4866, 0.8245, 0.0567], ["S", 0.1534, 0.491, 0.0029], ["S", 0.1528, 0.4915, 0.1115], ["W", 0.4863, 0.3246, 0.057], ["S", 0.1528, 0.9908, 0.0037], ["S", 0.1534, 0.9912, 0.1118], ["W", 0.6531, 0.658, 0.0568], ["S", 0.3181, 0.3239, 0.0039], ["S", 0.3202, 0.3247, 0.1117], ["W", 0.8194, 0.991, 0.0569], ["S", 0.4855, 0.6565, 0.0027], ["S", 0.4869, 0.6586, 0.1112], ["W", 0.653, 0.1575, 0.0568], ["S", 0.3196, 0.8245, 0.0026], ["S", 0.3204, 0.8247, 0.1112], ["W", 0.82, 0.4916, 0.0572], ["S", 0.4862, 0.1585, 0.0027], ["S", 0.4873, 0.1587, 0.111], ["W", 0.9861, 0.8239, 0.0574], ["S", 0.6536, 0.4908, 0.003], ["S", 0.6523, 0.4914, 0.1109], ["W", 0.9863, 0.3246, 0.0572], ["S", 0.6532, 0.9914, 0.0023], ["S", 0.6527, 0.9915, 0.1111], ["B", 0.1113, 0.888, 0.6553], ["O", 0.3195, 0.2127, 0.8142], ["O", 0.6892, 0.1985, 0.3238], ["O", 0.8961, 0.1838, 0.3298], ["O", 0.9376, 0.4286, 0.3716], ["O", 0.294, 0.542, 0.6616], ["B", 0.6012, 0.4549, 0.3906], ["B", 0.4348, 0.5314, 0.8021], ["B", 0.6185, 0.1519, 0.8221], ["B", 0.9572, 0.9146, 0.2563], ["O", 0.4152, 0.4126, 0.6453], ["B", 0.6589, 0.3628, 0.2209], ["O", 0.3254, 0.1643, 0.6413], ["O", 0.7105, 0.2318, 0.7884], ["O", 0.7852, 0.4752, 0.6654], ["O", 0.1519, 0.7449, 0.7606], ["O", 0.9619, 0.1884, 0.6951], ["B", 0.9595, 0.3119, 0.6971], ["O", 0.2538, 0.4491, 0.4881], ["B", 0.4479, 0.1586, 0.6431], ["O", 0.9124, 0.9351, 0.5904], ["O", 0.8873, 0.9574, 0.7566], ["O", 0.3586, 0.1207, 0.2211], ["O", 0.2211, 0.141, 0.909], ["O", 0.0898, 0.0333, 0.2563], ["B", 0.7233, 0.0078, 0.856], ["O", 0.5623, 0.2631, 0.6658], ["O", 0.61, 0.4377, 0.3436], ["O", 0.7692, 0.8184, 0.6566], ["O", 0.9331, 0.5962, 0.727], ["B", 0.1144, 0.1367, 0.2895], ["O", 0.4887, 0.1422, 0.8235], ["B", 0.0239, 0.497, 0.3342], ["O", 0.4309, 0.9241, 0.4932], ["O", 0.0011, 0.6489, 0.4056], ["O", 0.5536, 0.376, 0.8412], ["O", 0.7052, 0.9354, 0.4483], ["B", 0.1813, 0.1496, 0.3756], ["O", 0.6612, 0.5881, 0.4082], ["O", 0.6841, 0.5756, 0.8861], ["O", 0.1025, 0.641, 0.3332], ["O", 0.9039, 0.6153, 0.4985], ["O", 0.1097, 0.7271, 0.5438], ["O", 0.4834, 0.6452, 0.8313], ["O", 0.555, 0.9186, 0.5985], ["B", 0.1398, 0.8482, 0.7367], ["O", 0.4656, 0.3963, 0.9155], ["B", 0.9068, 0.9023, 0.5444], ["B", 0.0433, 0.2156, 0.4215], ["B", 0.8416, 0.4757, 0.4882], ["B", 0.1838, 0.804, 0.5816], ["B", 0.7891, 0.0413, 0.4188], ["B", 0.6969, 0.5316, 0.3122], ["B", 0.2428, 0.2809, 0.8163], ["O", 0.1457, 0.4616, 0.5963], ["O", 0.4509, 0.0476, 0.6248], ["O", 0.4695, 0.1486, 0.293], ["O", 0.9299, 0.0834, 0.4163], ["O", 0.0709, 0.9031, 0.76], ["B", 0.7672, 0.8335, 0.7662], ["O", 0.5113, 0.5222, 0.7666], ["O", 0.9407, 0.2476, 0.7923], ["B", 0.0568, 0.5364, 0.8379], ["O", 0.7745, 0.4788, 0.2041], ["O", 0.9124, 0.4175, 0.587], ["B", 0.5039, 0.2113, 0.2494], ["B", 0.8362, 0.2598, 0.7703], ["O", 0.7274, 0.0943, 0.3903], ["B", 0.6387, 0.7368, 0.6384], ["O", 0.7027, 0.6489, 0.2897], ["O", 0.8611, 0.3133, 0.7261], ["O", 0.996, 0.5285, 0.7978], ["O", 0.0327, 0.3031, 0.4527], ["O", 0.646, 0.8643, 0.8657], ["B", 0.428, 0.7995, 0.4958], ["O", 0.1027, 0.5345, 0.8763], ["B", 0.9283, 0.505, 0.4079], ["B", 0.0264, 0.623, 0.7614], ["B", 0.7734, 0.1653, 0.349], ["O", 0.4754, 0.5588, 0.4555], ["B", 0.9684, 0.1744, 0.8247], ["O", 0.8671, 0.0728, 0.8529], ["O", 0.103, 0.1961, 0.8293], ["O", 0.1165, 0.1177, 0.7271], ["O", 0.3149, 0.8231, 0.5875], ["B", 0.0328, 0.4304, 0.5683], ["O", 0.6188, 0.222, 0.2201], ["O", 0.8439, 0.9327, 0.2575], ["O", 0.0414, 0.4203, 0.3005], ["O", 0.0364, 0.4085, 0.522], ["B", 0.7859, 0.3859, 0.5671], ["B", 0.753, 0.872, 0.479], ["O", 0.6106, 0.7374, 0.5919], ["O", 0.8303, 0.5533, 0.2993], ["O", 0.4924, 0.141, 0.3734], ["O", 0.122, 0.8531, 0.6111], ["O", 0.0848, 0.2396, 0.2798], ["B", 0.4388, 0.9322, 0.6038], ["O", 0.5419, 0.3432, 0.4196], ["O", 0.1762, 0.2557, 0.6587], ["B", 0.1603, 0.4696, 0.6436], ["B", 0.8958, 0.89, 0.6347], ["O", 0.6459, 0.0736, 0.8525], ["O", 0.681, 0.4754, 0.7372], ["B", 0.7989, 0.51, 0.7113], ["O", 0.6562, 0.8401, 0.7855], ["B", 0.3921, 0.9859, 0.4595], ["B", 0.5935, 0.7791, 0.8276], ["O", 0.2148, 0.0735, 0.4051], ["O", 0.8376, 0.9466, 0.5154], ["O", 0.5048, 0.7767, 0.529], ["B", 0.5651, 0.4473, 0.8816], ["O", 0.9776, 0.8404, 0.5274], ["O", 0.8444, 0.4319, 0.444], ["B", 0.9953, 0.7266, 0.524], ["B", 0.0839, 0.1841, 0.6936], ["O", 0.7583, 0.7072, 0.758], ["B", 0.615, 0.6295, 0.446], ["B", 0.6493, 0.5708, 0.755], ["B", 0.5553, 0.8131, 0.5726], ["B", 0.3638, 0.5683, 0.4706], ["B", 0.5521, 0.1669, 0.3302], ["B", 0.6754, 0.3665, 0.6431], ["O", 0.7637, 0.3771, 0.5205], ["O", 0.9462, 0.7835, 0.2579], ["B", 0.4535, 0.2451, 0.8256], ["O", 0.7114, 0.7341, 0.4736], ["B", 0.3079, 0.2772, 0.649], ["B", 0.4115, 0.5324, 0.6574], ["B", 0.5031, 0.2042, 0.415], ["B", 0.0844, 0.716, 0.3676], ["O", 0.1754, 0.126, 0.3292], ["B", 0.8373, 0.6711, 0.2779], ["O", 0.2997, 0.4221, 0.8103], ["O", 0.6761, 0.3585, 0.5955], ["O", 0.1438, 0.8586, 0.3643], ["B", 0.2123, 0.9482, 0.4002], ["O", 0.5508, 0.3638, 0.2454], ["O", 0.4721, 0.128, 0.4549], ["O", 0.16, 0.2524, 0.395], ["O", 0.1856, 0.8769, 0.6916], ["B", 0.0222, 0.9897, 0.7462], ["O", 0.0496, 0.4298, 0.6736], ["O", 0.5386, 0.6479, 0.6683], ["B", 0.0038, 0.2816, 0.3037], ["B", 0.1115, 0.3896, 0.488], ["O", 0.0065, 0.9185, 0.664], ["O", 0.2747, 0.9069, 0.4331], ["O", 0.3558, 0.6898, 0.4658], ["H", 0.3489, 0.1761, 0.1968], ["H", 0.7562, 0.8464, 0.2629], ["H", 0.845, 0.4587, 0.1927], ["H", 0.2714, 0.0778, 0.2396], ["H", 0.383, 0.3033, 0.9108], ["H", 0.2069, 0.0531, 0.9211], ["H", 0.1563, 0.1181, 0.8833], ["H", 0.6818, 0.6244, 0.9135]]}, "structure_after_r2scan": {"lattice_angstrom": [[10.97, 0.0, 0.0], [-5.485, 9.5, 0.0], [0.0, 0.0, 28.788]], "sites_fractional": [["W", 0.1374, 0.6198, 0.063], ["S", 0.804, 0.2863, 0.0088], ["S", 0.8043, 0.2861, 0.1174], ["W", 0.3038, 0.9528, 0.0632], ["S", 0.9702, 0.6195, 0.0086], ["S", 0.9714, 0.6204, 0.1174], ["W", 0.1365, 0.1194, 0.0639], ["S", 0.8032, 0.7862, 0.0089], ["S", 0.8037, 0.7863, 0.1179], ["W", 0.304, 0.4536, 0.0638], ["S", 0.9709, 0.1196, 0.0089], ["S", 0.9698, 0.1197, 0.1181], ["W", 0.4707, 0.7867, 0.0634], ["S", 0.1381, 0.453, 0.0087], ["S", 0.1367, 0.4535, 0.1179], ["W", 0.4705, 0.2861, 0.0636], ["S", 0.1369, 0.9535, 0.0091], ["S", 0.1369, 0.9522, 0.118], ["W", 0.6367, 0.6195, 0.0634], ["S", 0.303, 0.2862, 0.01], ["S", 0.304, 0.2859, 0.1185], ["W", 0.8037, 0.9533, 0.0634], ["S", 0.47, 0.6198, 0.009], ["S", 0.471, 0.6205, 0.1181], ["W", 0.6369, 0.1194, 0.0633], ["S", 0.3043, 0.7865, 0.0086], ["S", 0.3035, 0.7862, 0.1178], ["W", 0.8039, 0.4532, 0.0633], ["S", 0.4705, 0.1199, 0.0088], ["S", 0.47, 0.1186, 0.1178], ["W", 0.9701, 0.786, 0.0632], ["S", 0.6369, 0.4524, 0.009], ["S", 0.6371, 0.453, 0.1179], ["W", 0.9711, 0.2865, 0.0632], ["S", 0.6372, 0.9531, 0.0087], ["S", 0.6372, 0.9533, 0.118], ["B", 0.1174, 0.8939, 0.6551], ["O", 0.3279, 0.2591, 0.8164], ["O", 0.6947, 0.2048, 0.3236], ["O", 0.9009, 0.188, 0.3297], ["O", 0.9429, 0.431, 0.3703], ["O", 0.3066, 0.5406, 0.6535], ["B", 0.6035, 0.4548, 0.3842], ["B", 0.4425, 0.5743, 0.8033], ["B", 0.6275, 0.1946, 0.8149], ["B", 0.9633, 0.9042, 0.2627], ["O", 0.4212, 0.4043, 0.6382], ["B", 0.6896, 0.3587, 0.2263], ["O", 0.3296, 0.1554, 0.6357], ["O", 0.7059, 0.2401, 0.7751], ["O", 0.774, 0.483, 0.6613], ["O", 0.1345, 0.7479, 0.7617], ["O", 0.9683, 0.1933, 0.686], ["B", 0.9666, 0.3172, 0.6883], ["O", 0.2567, 0.4612, 0.4799], ["B", 0.4521, 0.1507, 0.6423], ["O", 0.9175, 0.9439, 0.5883], ["O", 0.9034, 0.9845, 0.7551], ["O", 0.3675, 0.1823, 0.2304], ["O", 0.2343, 0.1552, 0.908], ["O", 0.0915, 0.0305, 0.2576], ["B", 0.73, 0.0602, 0.8535], ["O", 0.5625, 0.2597, 0.665], ["O", 0.5991, 0.4229, 0.3388], ["O", 0.7815, 0.8033, 0.6526], ["O", 0.9237, 0.6108, 0.7215], ["B", 0.114, 0.1324, 0.2909], ["O", 0.5045, 0.1975, 0.8159], ["B", 0.0269, 0.5002, 0.3323], ["O", 0.4477, 0.9358, 0.4942], ["O", 0.0084, 0.6513, 0.4051], ["O", 0.5574, 0.4123, 0.8495], ["O", 0.7045, 0.9336, 0.4462], ["B", 0.1837, 0.1479, 0.377], ["O", 0.6637, 0.5906, 0.4003], ["O", 0.67, 0.6146, 0.8941], ["O", 0.1079, 0.6443, 0.3321], ["O", 0.9062, 0.6158, 0.4974], ["O", 0.1119, 0.7284, 0.5428], ["O", 0.4923, 0.6927, 0.8301], ["O", 0.553, 0.902, 0.5998], ["B", 0.1405, 0.8602, 0.7374], ["O", 0.4454, 0.4336, 0.9187], ["B", 0.9066, 0.9027, 0.5428], ["B", 0.0432, 0.2152, 0.4208], ["B", 0.8425, 0.477, 0.4862], ["B", 0.1848, 0.8023, 0.5812], ["B", 0.7901, 0.0424, 0.4179], ["B", 0.6795, 0.4913, 0.2987], ["B", 0.2498, 0.3254, 0.8177], ["O", 0.1544, 0.4731, 0.5894], ["O", 0.4607, 0.038, 0.6286], ["O", 0.4706, 0.1429, 0.2943], ["O", 0.9304, 0.0824, 0.4159], ["O", 0.0858, 0.9298, 0.7602], ["B", 0.7806, 0.8644, 0.766], ["O", 0.5165, 0.556, 0.7686], ["O", 0.9424, 0.2708, 0.7841], ["B", 0.002, 0.5114, 0.8339], ["O", 0.8125, 0.4589, 0.2094], ["O", 0.9186, 0.425, 0.5832], ["B", 0.509, 0.2166, 0.2537], ["B", 0.835, 0.2709, 0.7595], ["O", 0.7319, 0.1008, 0.3902], ["B", 0.6504, 0.727, 0.6341], ["O", 0.7067, 0.6309, 0.2824], ["O", 0.8636, 0.3185, 0.7147], ["O", 0.9536, 0.535, 0.7953], ["O", 0.0294, 0.3032, 0.451], ["O", 0.643, 0.9175, 0.862], ["B", 0.4395, 0.8083, 0.4943], ["O", 0.0346, 0.4747, 0.8695], ["B", 0.9322, 0.5074, 0.4062], ["B", 0.0046, 0.6321, 0.7594], ["B", 0.7796, 0.1715, 0.3489], ["O", 0.4793, 0.5696, 0.4471], ["B", 0.9738, 0.2129, 0.8212], ["O", 0.8722, 0.1148, 0.8501], ["O", 0.1088, 0.2391, 0.8271], ["O", 0.1302, 0.14, 0.7232], ["O", 0.3169, 0.823, 0.5862], ["B", 0.0397, 0.4445, 0.5626], ["O", 0.6038, 0.2181, 0.2184], ["O", 0.8452, 0.9143, 0.2624], ["O", 0.0475, 0.4229, 0.2993], ["O", 0.0442, 0.4302, 0.516], ["B", 0.7878, 0.3844, 0.5647], ["B", 0.7532, 0.868, 0.4757], ["O", 0.6225, 0.734, 0.588], ["O", 0.8326, 0.5376, 0.3011], ["O", 0.4986, 0.1414, 0.3748], ["O", 0.1208, 0.8449, 0.6122], ["O", 0.0901, 0.239, 0.2811], ["B", 0.4413, 0.9234, 0.6049], ["O", 0.5506, 0.3505, 0.4173], ["O", 0.1803, 0.2499, 0.6494], ["B", 0.1719, 0.4764, 0.6365], ["B", 0.906, 0.8943, 0.6318], ["O", 0.6642, 0.1382, 0.8506], ["O", 0.673, 0.5051, 0.7313], ["B", 0.7883, 0.5294, 0.7059], ["O", 0.6745, 0.8805, 0.7843], ["B", 0.4048, 0.9963, 0.4609], ["B", 0.6026, 0.8263, 0.8257], ["O", 0.2217, 0.0757, 0.4068], ["O", 0.8333, 0.9401, 0.5133], ["O", 0.5121, 0.7764, 0.5268], ["B", 0.5543, 0.4846, 0.8881], ["O", 0.9775, 0.8392, 0.5275], ["O", 0.846, 0.4337, 0.442], ["B", 0.9967, 0.7266, 0.5229], ["B", 0.0914, 0.1904, 0.686], ["O", 0.7655, 0.7347, 0.759], ["B", 0.6195, 0.633, 0.4382], ["B", 0.6513, 0.6019, 0.7539], ["B", 0.5605, 0.8062, 0.5709], ["B", 0.3703, 0.5807, 0.464], ["B", 0.5572, 0.1685, 0.3318], ["B", 0.6724, 0.3629, 0.6411], ["O", 0.7626, 0.3783, 0.5184], ["O", 0.9636, 0.7809, 0.2702], ["B", 0.4622, 0.2909, 0.8273], ["O", 0.7175, 0.733, 0.4672], ["B", 0.3123, 0.2695, 0.6416], ["B", 0.421, 0.5254, 0.6508], ["B", 0.5116, 0.2117, 0.4153], ["B", 0.0932, 0.7193, 0.3673], ["O", 0.172, 0.1186, 0.331], ["B", 0.845, 0.6595, 0.2833], ["O", 0.3077, 0.4674, 0.8128], ["O", 0.677, 0.3436, 0.5941], ["O", 0.1584, 0.8624, 0.3658], ["B", 0.2232, 0.952, 0.4018], ["O", 0.6089, 0.3843, 0.2596], ["O", 0.4821, 0.1386, 0.456], ["O", 0.1616, 0.2508, 0.3958], ["O", 0.1892, 0.8844, 0.6924], ["B", 0.038, 0.0165, 0.7452], ["O", 0.0641, 0.437, 0.6674], ["O", 0.5488, 0.6372, 0.6633], ["B", 0.01, 0.2844, 0.3036], ["B", 0.115, 0.4019, 0.4825], ["O", 0.0197, 0.936, 0.6612], ["O", 0.2869, 0.9139, 0.4353], ["O", 0.3669, 0.7051, 0.4625], ["H", 0.3625, 0.2141, 0.1993], ["H", 0.7616, 0.8236, 0.2682], ["H", 0.8592, 0.4233, 0.19], ["H", 0.2749, 0.1055, 0.2413], ["H", 0.3708, 0.3363, 0.9143], ["H", 0.2005, 0.0746, 0.9281], ["H", 0.1669, 0.1295, 0.8831], ["H", 0.6604, 0.6658, 0.9197]]}, "definitions": "The barrier for holes is the channel's valence edge less the insulator's, and that for electrons is the insulator's conduction edge less the channel's. By our own rule, the glass's valence edge passes over one filled level for every 20 anions, which in oxides usually puts it 0.2 to 0.7 eV under the highest, and with nitrogen can put it further. Its conduction edge passes over up to as many empty levels that are spread over fewer than ten atoms.", "notes_on_the_results": {"caveats": ["The barriers rest on the dipoles of the film's faces, which the potential and the assumed amount of hydrogen set, and the standard errors leave that out. The potential feels no long-range field, and nothing keeps a film unpolarised. So a stack's barriers are for the film's middle, between faces whose own can differ by up to 1 eV in the stacks that count. An insulator that is grown on a sheet may meet it quite differently, and its screening of the sheet's gap isn't included."]}, "run_times": ["r²SCAN and HSE06 on the channel in our DFT code, 2 runs (3 to 12 atoms): 22 to 28 s each on 16 vCPUs (AMD EPYC, Intel Xeon).", "melt, quench and vibrations of the glass with PET-MAD, 6 runs (130 atoms): 1,594 to 1,760 s each on 4 vCPUs (Intel Xeon).", "r²SCAN relaxation of the glass in our DFT code, 6 runs (130 atoms): 505 to 1,236 s each on 16 vCPUs (AMD EPYC, Intel Xeon).", "levels of the glass in our DFT code, once with HSE06 and twice with dielectric-dependent PBE0, 6 runs (130 atoms): 222 to 370 s each on 16 vCPUs (AMD EPYC, Intel Xeon).", "melt and quench of the film with PET-MAD, 16 runs (157 atoms): 2,784 to 7,481 s each on 4 vCPUs (AMD EPYC).", "relaxation of the sheet on the film with PET-MAD and D3, 16 runs (193 atoms): 373 to 783 s each on 4 vCPUs (AMD EPYC, Intel Xeon).", "r²SCAN+rVV10 relaxation of the stack in our DFT code, 16 runs (193 atoms): 59 to 143 s each on 16 vCPUs (AMD EPYC, Intel Xeon)."]}